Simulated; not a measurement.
{"formula": "Sb2S3", "space_group": "P-1", "property": "point defect", "of": {"defect": "interstitial H"}, "method": {"name": "r²SCAN+rVV10 supercell at one k-point, searched from several starting structures in PBEsol, corrected for its size, and set against HSE06's band edges", "program": "VASP 6.6.1, with our DFT code for the band edges and the permittivity, and pydefect 0.10.1 for the correction", "known_error": "Hydrogen's levels were 0.07 eV from measured ones on average in eight semiconductors; formation energies were 0.5 eV off for Schottky and Frenkel pairs, nearly all in halides, and a like calculation of neutral oxygen vacancies was 0.8 eV off."}, "notes": ["Charges from +1 to −1 were calculated, in a supercell of 60 atoms whose images lie 10.9 Å apart. There, at one mean-value k-point, away from Γ, VASP relaxed twelve defect structures with PBEsol, and then, with r²SCAN+rVV10, the best at each charge that the defect held. A relaxation stops, often at its first step in the second functional, once it is predicted to gain under 4 meV more in the first or 8 meV in the second, and that gain is counted. One that runs out of steps may have up to 50 meV left. The size correction (after Kumagai and Oba) uses a static permittivity of 8.0 to 12.2 by axis.", "Only its likeliest places were calculated, so a lower one may have been missed. Only the nearest neighbours are listed, so longer bonds may be left out. HSE06 often makes so wide a gap too narrow, by a few tenths of an eV or, in the widest, by over 2 eV, so levels may lie further from one edge or both than is given, and one just inside the true gap may be missed. The edges' error also passes into the formation energies of charged states, and of those with a shallow or localised carrier.", "The remaining notes are on the crystal's structure and ground state.", "The gap in r²SCAN+rVV10 is typically 20 to 30% too narrow, by our tests."], "caution": "Some of these results are doubtful; see the notes after them.", "structure": {"cell": {"a": 6.211, "b": 8.804, "c": 10.501, "alpha": 100.19, "beta": 97.85, "gamma": 89.09}, "sites": [["Sb", "2i", 0.0624, 0.1378, 0.1507], ["Sb", "2i", 0.1632, 0.8184, 0.3454], ["Sb", "2i", 0.42, 0.6965, 0.6632], ["Sb", "2i", 0.3882, 0.3664, 0.8343], ["S", "2i", 0.0593, 0.0904, 0.3766], ["S", "2i", 0.0383, 0.27, 0.8752], ["S", "2i", 0.2321, 0.394, 0.2366], ["S", "2i", 0.2777, 0.4308, 0.6141], ["S", "2i", 0.3106, 0.7678, 0.8841], ["S", "2i", 0.4879, 0.892, 0.2608]], "relaxed_in": "r²SCAN+rVV10", "starting_structure": "a guess, made by putting other elements into another crystal's structure, and relaxing or resizing it with learned potentials"}, "values": {"host_band_gap_eV": 2.44, "stable_charges": [1, -1], "further_charges_may_be_stable": true, "transition_levels": [{"charges": "+1/-1", "above_valence_band_eV": 1.51, "below_conduction_band_eV": 0.93}], "formation_energy_with_fermi_level_at_valence_band_top_eV": {"+1": -0.07, "-1": 2.96}, "formation_energy_with_fermi_level_in_mid_gap_eV": 1.15, "growth_for_these_energies": {"favours_the_defect": "most", "chemical_potentials_from_elements_at_0_K_eV": {"H": -0.71}, "in_equilibrium_with": ["H₂ gas at 1000 K and 1 bar"]}}, "ground_state": {"method": "r²SCAN+rVV10", "program": "our DFT code", "energy_above_hull_meV_per_atom": 39, "magnetic_order": "none"}, "notes_on_the_results": {"notes": ["Aligned by the mean electrostatic potential, HSE06's valence-band top lies 0.32 eV below r²SCAN+rVV10's, and its conduction-band bottom 0.18 eV above r²SCAN+rVV10's, whose gap is 1.94 eV with the supercell's settings. These values leave out spin–orbit coupling, which narrows the ground state's gap by 0.03 eV. Unless it is said below, a deep level stays put while those edges move, so its depth changes by that edge's shift.", "The level (+1/−1) takes more than one electron at once, but there the charge 0 lies 0.04 eV higher with its electron self-trapped (and its self-interaction taken out), so near that a negative U isn't shown.", "At a charge of +1, it has 1 S at 1.37 Å. At a charge of −1, it has 1 Sb at 1.73 Å, and one Sb atom has moved 0.8 Å towards it.", "The following capture's numbers are only for information, and aren't settled, since one of its two states is never stable. At a charge of 0 the defect can capture a hole from the valence-band top, which frees 1.55 eV. The atoms then move, by 10.7 amu^½ Å in mass-weighted distance, and give 0.65 eV to phonons, so the emission peaks at 0.90 eV. Of that relaxation, 0.06 eV is the correction for the cell's size, mostly for the ions' polarisation beyond it. The motion and its forces are only those within the cell. By the forces that set off that motion, the phonons' mean energy is 17 meV, and so the Huang–Rhys factor is 38. That makes the band 0.25 eV wide at half its height in the cold, and 0.44 eV at 300 K. The two states' parabolas cross 0.31 eV up, which is the classical barrier to capture without light. Any error in HSE06's gap passes into these energies. This capture is at the level (+1/0), 1.55 eV above the valence-band top and 0.89 eV below the conduction-band bottom. That isn't among the levels above, since the state at a charge of 0 misses being stable by 0.04 eV where it comes nearest. In that state the electron traps itself. 50% of its orbital is on one Sb, with 20% in all on two S nearby. The Sb's 3 bonds to S, of 2.42 to 2.63 Å, lengthen by between 0.02 and 0.83 Å. The Sb moves 0.66 Å relative to those neighbours. A bond breaks between one S and one Sb, which part from 2.63 to 3.46 Å.", "With the Fermi level at the valence-band top, the formation energy is 1.49 eV at a charge of 0. By these runs that charge is never stable.", "H₂ is taken as no richer than at 1000 K and 1 bar, and all else is at 0 K. Steam and hydrogen's other gaseous compounds are counted only as solids at 0 K, so in a crystal that hydrogen reduces easily the true formation energy is higher. With the Fermi level less than 0.07 eV above the valence-band top its energy is below zero, so it would form until it had pushed the Fermi level back.", "The remaining notes are on the crystal's structure and ground state.", "The crystal lies 39 meV per atom above another structure of this formula, one from the Materials Project in space group Pnma, whose strongest bonds, judged by their lengths, form chains."]}, "run_times": {"this_property": ["Our DFT code, r²SCAN single point (20 atoms, 24 k-points): 18 s on 4 vCPUs (AMD EPYC).", "Our DFT code, r²SCAN single point (20 atoms, 72 k-points): 14 s on 16 vCPUs (AMD EPYC).", "Our DFT code, r²SCAN single point with band energies, 3 runs (20 atoms, 24 k-points): from 9 s (bands at 15 k-points) to 14 s (bands at 45 k-points) on 16 vCPUs (AMD EPYC), summing to 36 s.", "Our DFT code, HSE06 single point with band energies (20 atoms, 24 k-points, bands at 4 k-points): 4.2 min on 32 vCPUs (AMD EPYC).", "Our DFT code, r²SCAN single point with band energies (20 atoms, 40 k-points, bands at 4 k-points): 11 s on 16 vCPUs (AMD EPYC).", "Our DFT code, r²SCAN DFPT Γ-point phonons, permittivity and Born charges with their ground state (20 atoms, 36 k-points, further k-points of its own for the field's response): 2.2 min on 16 vCPUs (AMD EPYC).", "pydefect, finite-size charge corrections, 20 runs: 2 to 4 s each on 4 vCPUs, summing to 51 s.", "Its runs, timed or not, include those on the perfect crystal, and any on an element, but not those behind its hull of competing phases."]}}